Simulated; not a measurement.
{"material": "amorphous Sr₀.₇Ga₀.₃O₁.₁₅ on Ge", "family": "amorphous insulators on silicon, germanium and other cubic channels", "design": {"channel": "Ge", "host": "Sr", "guest": "Ga", "share": 0.3, "nitrogen": 0}, "what": "one cell of amorphous Sr₀.₇Ga₀.₃O₁.₁₅", "formula": "Ga14Sr33O54", "method": "Quenched from the melt with the learned potential PET-MAD, which also gave the vibrations, and relaxed with its cell in r²SCAN (our DFT code). The gap with vibrations is from one snapshot, so its difference from the gap at rest is noisy. A gap is at Γ. It passes over one filled level for every 20 anions, and up to as many empty ones that are spread over fewer than ten atoms. Our DFT code is version 0.2.0, and VASP is version 6.6.1, in our patched build r10. PET-MAD gives forces in two ways, as the gradient of its energy and by a quicker direct prediction, which needn't agree with it. This cell was quenched with the gradient, and the glasses in the method's own check against measurements with the direct forces. The optical permittivity is from r²SCAN in VASP.", "check_against_measurements": {"summary": "This method failed its check, against internal photoemission from one group on 12 channels and photoemission from seven groups on silicon. Between channels, a change in the insulator's conduction edge over the channel's valence edge was 0.68 eV off (root mean square), where 0.5 was allowed and predicting no change gives 0.70. A change of insulator was 0.69 eV off for electrons, against 0.64, and 0.87 for holes, against 0.92. Without silica, both were about twice as far off as predicting no change. Against internal photoemission, the conduction edges of insulators other than silica lay 0.5 eV too low on silicon, on average, and 0.5 eV too high on germanium. Barriers for holes were 0.7 eV too high on average, and Al₂O₃'s and HfO₂'s on silicon 0.9 to 2.3 eV too high. Nine of the alloy channels weren't compared, SiGe among them. The channel's gap, which the barrier for electrons subtracts, is unchecked, as are the density, the permittivity and the bonds.", "properties": {}}, "caveats": ["By our own rule, a cell is partly crystallised if its cations' strongest Bragg peak is over half a perfect crystal's. Glassy ones have 0.15 to 0.4 of it, and some lie between.", "The hybrid's gaps of these glasses can miss those of real films by about 2 eV either way. Silica's is 9.9 eV against a measured 8.9 (Afanas'ev and Stesmans, 2000)."], "quench_ps": 14.1, "partly_crystallised": false, "density_g_cm3": 4.539, "optical_permittivity_zz": 3.236, "gap_ev": {"r2scan": 3.031, "hse06": 4.004, "dielectric_dependent_pbe0": 5.253, "dielectric_dependent_pbe0_with_vibrations": 5.16}, "cations": {"Ga": {"anions_around": 4.071, "median_bond_angstrom": 1.858}, "Sr": {"anions_around": 5.606, "median_bond_angstrom": 2.533}}, "largest_force_left_ev_angstrom": 0.038, "structure_from_learned_potential": {"lattice_angstrom": [[12.009, 0.0, 0.0], [0.0, 12.009, 0.0], [0.0, 0.0, 12.009]], "sites_fractional": [["O", 0.3898, 0.4038, 0.924], ["Ga", 0.1995, 0.4059, 0.2594], ["Sr", 0.6852, 0.2652, 0.6886], ["Ga", 0.9233, 0.8023, 0.0881], ["Sr", 0.3038, 0.7852, 0.7415], ["O", 0.1619, 0.1004, 0.9289], ["Sr", 0.152, 0.1396, 0.3219], ["Ga", 0.882, 0.0766, 0.1471], ["Ga", 0.3563, 0.099, 0.4932], ["Sr", 0.6898, 0.8928, 0.2236], ["O", 0.2229, 0.0977, 0.5688], ["O", 0.2566, 0.5222, 0.3423], ["Sr", 0.3808, 0.0375, 0.9942], ["Sr", 0.4154, 0.5332, 0.1963], ["O", 0.4902, 0.1445, 0.5579], ["O", 0.8372, 0.3414, 0.0394], ["O", 0.1767, 0.6819, 0.5375], ["O", 0.1474, 0.8882, 0.2863], ["Sr", 0.4747, 0.7628, 0.0083], ["O", 0.476, 0.21, 0.0676], ["Sr", 0.944, 0.3801, 0.2186], ["Ga", 0.8212, 0.0544, 0.7247], ["O", 0.5188, 0.4927, 0.3777], ["O", 0.1613, 0.6305, 0.7886], ["O", 0.4186, 0.166, 0.8349], ["Sr", 0.5514, 0.5322, 0.8824], ["O", 0.0433, 0.831, 0.0013], ["Sr", 0.1653, 0.905, 0.5077], ["O", 0.6755, 0.3453, 0.4938], ["Sr", 0.0296, 0.9446, 0.8349], ["O", 0.7331, 0.416, 0.2466], ["O", 0.4768, 0.8506, 0.6277], ["Sr", 0.9669, 0.2118, 0.9229], ["O", 0.9158, 0.9239, 0.1952], ["Sr", 0.8358, 0.4995, 0.5359], ["O", 0.1387, 0.3458, 0.8397], ["O", 0.7852, 0.0943, 0.5782], ["Ga", 0.7679, 0.3863, 0.9122], ["Sr", 0.7444, 0.5854, 0.1081], ["Sr", 0.1464, 0.6736, 0.2744], ["O", 0.5322, 0.9219, 0.1003], ["Sr", 0.1809, 0.6931, 0.9892], ["Sr", 0.2242, 0.3113, 0.0179], ["O", 0.5988, 0.7773, 0.8355], ["Sr", 0.1159, 0.4682, 0.4927], ["O", 0.124, 0.4528, 0.1336], ["Ga", 0.9985, 0.9126, 0.3261], ["O", 0.7485, 0.7032, 0.2833], ["O", 0.6878, 0.0904, 0.7937], ["Ga", 0.4758, 0.2772, 0.9271], ["O", 0.4453, 0.6249, 0.7123], ["O", 0.9642, 0.1113, 0.7426], ["Sr", 0.6215, 0.6564, 0.4178], ["O", 0.1012, 0.3271, 0.3469], ["O", 0.8725, 0.0463, 0.997], ["O", 0.6318, 0.9166, 0.4283], ["O", 0.8397, 0.3282, 0.793], ["O", 0.5466, 0.2572, 0.295], ["O", 0.9704, 0.3777, 0.5895], ["Ga", 0.5584, 0.7313, 0.6948], ["O", 0.7584, 0.5379, 0.8978], ["O", 0.942, 0.7936, 0.4054], ["O", 0.0081, 0.025, 0.4271], ["Sr", 0.7073, 0.946, 0.9375], ["O", 0.3656, 0.9551, 0.4397], ["Sr", 0.9752, 0.1821, 0.5556], ["Sr", 0.3589, 0.881, 0.2448], ["Sr", 0.2198, 0.1828, 0.756], ["Sr", 0.8003, 0.71, 0.8041], ["O", 0.9438, 0.6348, 0.6667], ["Ga", 0.0847, 0.6948, 0.6642], ["Sr", 0.6594, 0.1272, 0.4201], ["O", 0.2951, 0.4241, 0.584], ["Ga", 0.4915, 0.8729, 0.4737], ["O", 0.5543, 0.5906, 0.0677], ["Ga", 0.4019, 0.2088, 0.2218], ["O", 0.3032, 0.0862, 0.174], ["O", 0.946, 0.5448, 0.3742], ["Ga", 0.8943, 0.6746, 0.3161], ["Sr", 0.3568, 0.6025, 0.5026], ["O", 0.6176, 0.3342, 0.8906], ["Sr", 0.8068, 0.8699, 0.5449], ["O", 0.7527, 0.0968, 0.2254], ["Sr", 0.4295, 0.3344, 0.478], ["O", 0.7869, 0.7832, 0.0272], ["O", 0.3116, 0.8483, 0.9225], ["O", 0.1139, 0.8456, 0.6895], ["O", 0.3058, 0.7052, 0.1472], ["Sr", 0.6679, 0.2534, 0.1262], ["O", 0.9634, 0.6807, 0.1752], ["O", 0.3402, 0.192, 0.3725], ["O", 0.8355, 0.9027, 0.7506], ["Sr", 0.9916, 0.4575, 0.7718], ["Sr", 0.1234, 0.9973, 0.0918], ["Ga", 0.6293, 0.3865, 0.3506], ["O", 0.0103, 0.1582, 0.1656], ["O", 0.3251, 0.3414, 0.1958], ["Sr", 0.2871, 0.4753, 0.7677], ["O", 0.6841, 0.6963, 0.6106], ["O", 0.4529, 0.75, 0.3894], ["Sr", 0.5166, 0.0333, 0.7174]]}, "structure_after_r2scan": {"lattice_angstrom": [[11.953, -0.349, -0.014], [-0.349, 12.086, -0.031], [-0.014, -0.031, 11.994]], "sites_fractional": [["O", 0.3821, 0.4068, 0.9289], ["Ga", 0.1931, 0.4037, 0.2694], ["Sr", 0.674, 0.2592, 0.6849], ["Ga", 0.9241, 0.8097, 0.0874], ["Sr", 0.3037, 0.791, 0.7323], ["O", 0.1617, 0.1046, 0.929], ["Sr", 0.1544, 0.1494, 0.3133], ["Ga", 0.8876, 0.0826, 0.1482], ["Ga", 0.3741, 0.0897, 0.5029], ["Sr", 0.6983, 0.8917, 0.2173], ["O", 0.2854, 0.0453, 0.6223], ["O", 0.2557, 0.523, 0.347], ["Sr", 0.3868, 0.0407, 0.9964], ["Sr", 0.4097, 0.5316, 0.1932], ["O", 0.5084, 0.1519, 0.563], ["O", 0.8343, 0.3402, 0.0367], ["O", 0.184, 0.6811, 0.5494], ["O", 0.1534, 0.88, 0.2849], ["Sr", 0.4734, 0.7624, 0.0077], ["O", 0.4717, 0.2214, 0.0728], ["Sr", 0.9392, 0.3818, 0.2171], ["Ga", 0.8151, 0.0543, 0.7181], ["O", 0.5168, 0.4857, 0.3714], ["O", 0.1549, 0.6308, 0.7911], ["O", 0.4151, 0.1726, 0.8396], ["Sr", 0.5525, 0.5366, 0.881], ["O", 0.0397, 0.8414, 0.993], ["Sr", 0.1756, 0.8992, 0.5094], ["O", 0.6732, 0.3494, 0.4902], ["Sr", 0.0289, 0.9533, 0.8255], ["O", 0.7297, 0.412, 0.2412], ["O", 0.4859, 0.8465, 0.6246], ["Sr", 0.9577, 0.2143, 0.9169], ["O", 0.9282, 0.9332, 0.1957], ["Sr", 0.8317, 0.5008, 0.5296], ["O", 0.1291, 0.3464, 0.8432], ["O", 0.7866, 0.0883, 0.5692], ["Ga", 0.7635, 0.3872, 0.9116], ["Sr", 0.7433, 0.5866, 0.1068], ["Sr", 0.1482, 0.663, 0.2629], ["O", 0.54, 0.9288, 0.0923], ["Sr", 0.1778, 0.7096, 0.9811], ["Sr", 0.2111, 0.3128, 0.0221], ["O", 0.6028, 0.7612, 0.837], ["Sr", 0.1121, 0.473, 0.4973], ["O", 0.1249, 0.4572, 0.1443], ["Ga", 0.0098, 0.9131, 0.3277], ["O", 0.7516, 0.7017, 0.2819], ["O", 0.6802, 0.083, 0.7848], ["Ga", 0.4687, 0.2862, 0.9322], ["O", 0.438, 0.6246, 0.7117], ["O", 0.961, 0.1167, 0.7357], ["Sr", 0.6196, 0.6549, 0.4135], ["O", 0.089, 0.3256, 0.3565], ["O", 0.8607, 0.051, 0.0011], ["O", 0.6401, 0.9088, 0.42], ["O", 0.8311, 0.3257, 0.7933], ["O", 0.5411, 0.2479, 0.2973], ["O", 0.9603, 0.3811, 0.587], ["Ga", 0.5587, 0.7287, 0.6933], ["O", 0.7624, 0.5386, 0.8991], ["O", 0.9427, 0.7982, 0.4073], ["O", 0.0325, 0.0275, 0.4288], ["Sr", 0.7039, 0.9395, 0.929], ["O", 0.3873, 0.9566, 0.4299], ["Sr", 0.9659, 0.19, 0.5455], ["Sr", 0.3606, 0.8821, 0.2427], ["Sr", 0.2234, 0.1868, 0.7593], ["Sr", 0.8031, 0.7092, 0.7997], ["O", 0.9389, 0.6291, 0.6652], ["Ga", 0.0808, 0.6934, 0.6673], ["Sr", 0.6578, 0.1219, 0.4183], ["O", 0.288, 0.4168, 0.5904], ["Ga", 0.4988, 0.8663, 0.47], ["O", 0.5519, 0.5938, 0.0678], ["Ga", 0.4012, 0.2083, 0.2252], ["O", 0.3095, 0.0811, 0.1803], ["O", 0.9503, 0.5508, 0.3681], ["Ga", 0.8974, 0.6786, 0.3144], ["Sr", 0.3573, 0.5997, 0.507], ["O", 0.6108, 0.3399, 0.8875], ["Sr", 0.8048, 0.8708, 0.5412], ["O", 0.7646, 0.102, 0.235], ["Sr", 0.4297, 0.3338, 0.4881], ["O", 0.7837, 0.7884, 0.0336], ["O", 0.3205, 0.8536, 0.9156], ["O", 0.1077, 0.8434, 0.6896], ["O", 0.3075, 0.7049, 0.1383], ["Sr", 0.67, 0.2428, 0.1259], ["O", 0.9645, 0.6898, 0.1719], ["O", 0.3314, 0.1852, 0.3963], ["O", 0.8317, 0.9047, 0.7474], ["Sr", 0.9855, 0.4571, 0.7713], ["Sr", 0.1242, 0.0037, 0.0908], ["Ga", 0.6252, 0.3833, 0.3467], ["O", 0.0192, 0.1693, 0.1538], ["O", 0.3101, 0.3281, 0.2092], ["Sr", 0.2801, 0.4803, 0.7733], ["O", 0.6817, 0.6937, 0.6078], ["O", 0.451, 0.7434, 0.387], ["Sr", 0.4909, 0.0339, 0.7199]]}, "run_times": ["r²SCAN and HSE06 on the channel's crystal in our DFT code (8 atoms): 44 s on 16 vCPUs (Intel Xeon).", "melt and quench of the insulator on the channel with PET-MAD, 10 runs (233 atoms): 810 to 2,174 s each on 16 vCPUs (AMD EPYC).", "r²SCAN relaxation of the stack in our DFT code, 10 runs (233 atoms): 256 to 824 s each on 16 vCPUs (AMD EPYC, Intel Xeon).", "melt, quench and vibrations of the glass with PET-MAD, on its energy's gradient, 6 runs (101 atoms): 3,035 to 3,146 s each on 4 vCPUs (AMD EPYC).", "r²SCAN relaxation of the glass in our DFT code, 6 runs (101 atoms): 178 to 667 s each on 16 vCPUs (AMD EPYC, Intel Xeon).", "levels of the glass in our DFT code, once with HSE06 and twice with dielectric-dependent PBE0, 6 runs (101 atoms): 271 to 488 s each on 16 vCPUs (AMD EPYC)."]}